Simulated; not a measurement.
{"formula": "HoNi4As2", "space_group": "P4_2/mnm", "property": "orbital make-up of the electronic states", "method": {"name": "r²SCAN, with Löwdin's projections of the states", "program": "our DFT code", "known_error": "In our tests on 61 crystals, our DFT code and VASP agreed within 0.05 eV on a centre and 1 point on a share nine times in ten, but another choice of orbitals often changes a share by 10 to 60% of itself, and typically moves a centre by 0.1 eV, or by 0.3 for an early metal's d and 0.7 for a metal's p."}, "notes": ["Our DFT code projects the states on free atoms' orbitals, made orthogonal by Löwdin's method, and our own script averages over energy, so counts and shares are approximate.", "A shell's centre is the mean energy of the middle 80% of its filled states, over all its element's atoms, and its marks are the means around their 10% and 90% points. Its count includes its share of the bonds, so a formally empty shell has one too.", "Energies are from the Fermi level, and states are counted down to −12 eV, or −17 for Ho 5d, As 4s and As 4p. A shell may have gaps between its marks, so its centre is a mean and needn't be a level. Weight in a distant band can pull a mark far out, and the centre too.", "Densities of states are of both spins, and are converged to about 5%, except beside narrow peaks and in dips. Those at the Fermi level are averaged over about 0.1 eV, so beside a steep edge they take in its tail.", "The rest of the states lies in shells that aren't named, such as most elements' outer s, or in no orbital, as between the atoms. Most metals' empty p shells aren't projected on, so their neighbours' counts and shares take in part of that weight.", "The d shell of Ho is wide enough to take in part of the neighbours' states, so its weight in the filled states and at the Fermi level can be too high.", "The remaining notes are on the crystal's structure and ground state.", "Ho is calculated as trivalent, with its 4f electrons held in the core, so their moment and levels are left out. Its PAW file is pslibrary's, regenerated with an added f projector that was set by agreement with VASP."], "structure": {"cell": {"a": 7.184, "c": 3.728}, "sites": [["Ho", "2a", 0, 0, 0], ["Ni", "8i", 0.1541, 0.5878, 0], ["As", "4f", 0.2818, 0.2818, 0]], "relaxed_in": "r²SCAN", "starting_structure": "a calculated one from the Materials Project"}, "values": {"filled_shells": {"Ho 5d": {"electrons_per_atom": 2.4, "centre_eV": null, "lower_mark_eV": null, "upper_mark_eV": -0.6}, "Ni 3d": {"electrons_per_atom": 8.9, "centre_eV": -1.99, "lower_mark_eV": -3.8, "upper_mark_eV": -0.7}, "As 4s": {"electrons_per_atom": 1.5, "centre_eV": -12.54, "lower_mark_eV": -13.2, "upper_mark_eV": -8.6}, "As 4p": {"electrons_per_atom": 3.8, "centre_eV": -4.84, "lower_mark_eV": -6.8, "upper_mark_eV": -1.7}}, "states_at_the_fermi_level_per_eV_per_atom": 0.7, "mean_states_per_eV_per_atom_in_ranges_from_the_fermi_level": {"−1.5 to 0 eV": 1.31, "−0.3 to 0 eV": 0.65, "0 to 0.3 eV": 0.75, "0 to 1.5 eV": 0.41}, "shares_at_the_fermi_level_percent": {"Ni 3d": 70, "As 4p": 15, "Ho 5d": 10, "As 4s": 1, "the rest": 4}, "states_at_the_fermi_level_per_eV_per_atom_of_its_element": {"Ho 5d": 0.49, "Ni 3d": 0.86, "As 4s": 0.021, "As 4p": 0.36}}, "ground_state": {"method": "r²SCAN", "program": "our DFT code", "energy_above_hull_meV_per_atom": 2, "magnetic_order_without_4f_moments": "none"}, "notes_on_the_results": {"notes": ["Part of Ho 5d lies far down, among the s bands, which pull its lower mark down to −10.1 eV, and can pull its centre too, which comes out at −3.50 eV, so neither is given as a value.", "Within 1.5 eV of the Fermi level the density of states, per eV and atom and averaged over about 0.1 eV, is highest (2.02) at −1.25 eV. Within 1.5 eV of the Fermi level it is lowest (0.21) at +0.70 eV."]}, "run_times": {"this_property": ["Our DFT code, r²SCAN single point with density of states (14 atoms, 250 k-points, 1,458-point k-mesh for the density of states): 29 s on 16 vCPUs (AMD EPYC)."]}}